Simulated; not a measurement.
{"step": "Ru(tmm)(CO)3* + O* → Ru(tmm)(CO)2* + CO2*", "abbreviations": {"tmm": "trimethylenemethane, C4H6"}, "face": "Ru(0001)", "about": "Part of a network of reactions for the thermal atomic layer deposition of Ru on itself. The slab was cut from the crystal at rev-vdW-DF2's lattice (a = 2.711, c = 4.276 Å), and is 6.4 Å thick, with its lowest 50% of atoms held. In rev-vdW-DF2's tests of this slab with Cl, CO and an adatom, a finer k-mesh than the energies' moved an energy of adsorption by up to 0.01 eV (0.5%), a wider cell (where the site was the same) by 0.01 eV (0.6%), and more held layers by 0.07 eV (3.3%), where the percentages are of those energies' mean size.", "method": "Plane-wave PAW DFT in our DFT code. rev-vdW-DF2 made the structures and vibrations, from starts that learned potentials proposed, and r²SCAN+rVV10, optB88-vdW and RPBE are single points on those structures. optB88-vdW is close kin to rev-vdW-DF2, so their agreement shows little, and RPBE has no dispersion, so it binds large fragments too weakly. A star marks what is adsorbed. Each fragment is alone in its cell on a clean face, where a film that grows is crowded and rough. Energies are electronic, with no zero-point energy unless they say so. The slab is Ru100, with its lowest 50 atoms held, in a cell of 1.59 nm² by 25 Å, with a dipole correction. Its k-mesh is 2×2 shifted for structures and 3×3 shifted for energies, which are extrapolated from a Gaussian smearing of 0.2 eV. Each energy had a search for lower electronic states. rev-vdW-DF2's also tested for a magnet, and the other methods have spin only where it found one. Wavenumbers are with the slab held still, so by the reduced mass the stretch of a bond to one of its atoms is too low, by up to about half where that atom is much the lighter. Reactants and products are each at their lowest found, and apart, from runs that aren't among those timed here. For a metal complex that any cycle doses, a whole silane, H2, O2, O3 and N2O, that is only among the forms in which it lands from the gas. Atoms count as bonded within 1.22 times the sum of their covalent radii plus 0.1 Å, and hollows of different stacking aren't told apart.", "search": "The learned potential PET-MAD began 36 scans and 80 guesses with the bonds half made, and refined the lowest, which it also tried at 24 other places. Another learned potential climbed from 32 copies of the lowest tops. DFT tried 1 of the lowest paths, and a lower one may exist. Moves between sites and conformers are taken to be faster than the step. One calculator jumped between all these structures, which is the likely cause of any warning on its trajectory's energy.", "known_errors": ["Against 15 barriers of small molecules on Ru, Rh, Ir and NiAl, derived from measurements (three are those of functionals that match molecular beams, one of them RPBE), the mean absolute error was 0.41 eV (46% of the mean size) in rev-vdW-DF2, 0.50 (55%) in r²SCAN+rVV10, 0.35 (39%) in optB88-vdW and 0.16 (18%) in RPBE. On average rev-vdW-DF2 put the 7 from the gas 0.56 eV (77%) too low, the 5 splittings on the surface 0.29 eV (31%) too low and the 3 recombinations 0.28 eV (22%) too high. In rev-vdW-DF2, 29 differences between them of over 0.2 eV (0.87 on average) were 58% off, and 86% had the right sign. So rev-vdW-DF2 missed our pass mark (0.2 eV and 25%, with differences under 50% off and 85% right in sign). RPBE met it. Trends between faces are barely tested. No measured case had a halogen, a precursor or a large ligand, or was on Mo or a silicide.", "In all 26 whole reactions that were checked against tabulated enthalpies (of metal halides, carbonyls and RuO₄), all four methods put the way from the gaseous precursor to the film too far uphill, by a mean 1.6 to 1.9 eV a molecule (47% to 57% of the mean size). Their spread doesn't show this error, and how it's shared among the steps is unknown.", "A random 162 steps were searched again on PET-MAD alone, about three times as hard and from another seed. In rev-vdW-DF2 its top was over 0.1 eV lower (about 14% of a typical barrier) in 24, and that much higher in 11. Only 10 of the lower ones were converged saddles that lead to the products, and those were at most 0.5 eV lower.", "As a test of the program alone, VASP made r²SCAN+rVV10 single points on the same structures for 1099 steps of smaller fragments without spin. Its barriers differed from our DFT code's by a mean 0.004 eV (0.6% of their mean size), and by at most 0.03."], "outcome": "On the lowest proposed path DFT couldn't converge this step's saddle, so the barrier is only an estimate, which may be too high or too low. The top is no stationary point: DFT relaxed it with its reacting coordinates held where PET-MAD's path was highest, and with springs on any other bond within the adsorbate that was about to part. ", "reaction_energy_eV": {"rev-vdW-DF2": 0.6, "r²SCAN+rVV10": 0.66, "optB88-vdW": 0.6, "RPBE": 0.53, "range": "0.13 eV, 22% of their mean size (0.06 eV without RPBE)", "signs": "agree"}, "in_rev-vdW-DF2": {"apart": {"Ru(tmm)(CO)3*": "Ru to 3 Ru; C to 3 Ru; H to 1 Ru; C to 1 Ru (×2)", "O*": "O to 3 Ru", "Ru(tmm)(CO)2*": "Ru to 3 Ru; C to 2 Ru; H to 1 Ru; C to 1 Ru (×2)", "CO2*": "O to 1 Ru (×2); C to 3 Ru"}, "at_the_top": {"bonds_to_the_slab_Å": {"Ru1–Ru(s)": [2.62, 2.74, 2.86], "C2–Ru(s)": [2.2, 2.37, 2.38], "H3–Ru(s)": [1.98], "H4–Ru(s)": [1.99], "C14–Ru(s)": [2.02], "O15–Ru(s)": [2.31], "C16–Ru(s)": [2.01], "O18–Ru(s)": [2.02, 2.05]}, "own_bonds_Å": {"C2–H3": 1.15, "C2–H4": 1.15, "Ru1–C5": 2.18, "C2–C5": 1.5, "Ru1–C6": 2.26, "C5–C6": 1.42, "Ru1–C9": 2.2, "C5–C9": 1.43, "Ru1–C12": 1.89, "C12–O13": 1.15, "Ru1–C14": 1.99, "C14–O15": 1.22, "C16–O17": 1.18, "C16–O18": 1.75}, "bader_charge_e": -1.39, "bader_charges_e": {"Ru1": 0.61, "C2": -0.29, "C5": -0.05, "C6": -0.12, "C9": -0.1, "C12": 0.95, "O13": -1.1, "C14": 0.59, "O15": -1.1, "C16": 0.95, "O17": -1.13, "O18": -0.81}, "work_function_eV": {"clean": 5.29, "with_it": 5.15}, "d_band_centre_of_the_bonded_atoms_when_clean_eV": -1.46, "largest_move_of_a_slab_atom_Å": 0.15, "wavenumbers_cm-1": "422i 57 59 74 84 106 117 134 136 159 186 205 248 263 276 326 348 354 380 391 397 421 428 455 466 471 487 550 590 622 660 746 792 831 891 942 956 997 1171 1183 1239 1311 1351 1444 1452 1556 1760 1988 2383 2420 3019 3020 3111 3124", "structure_Å": "Ru1 0.00 0.00 2.27; C2 2.43 -1.86 1.76; H3 3.49 -1.45 1.93; H4 2.54 -2.99 1.95; C5 1.62 -1.31 2.89; C6 0.43 -1.93 3.36; H7 0.12 -1.80 4.40; H8 0.06 -2.84 2.87; C9 1.87 0.00 3.42; H10 2.70 0.58 3.02; H11 1.64 0.19 4.48; C12 -0.99 0.58 3.77; O13 -1.57 0.97 4.69; C14 0.43 1.89 1.81; O15 0.88 2.95 2.23; C16 -2.40 -1.11 1.95; O17 -2.69 -1.70 2.94; O18 -3.61 0.10 1.57; Ru(s) -1.54 -1.13 0.13; Ru(s) 1.20 -1.14 0.08; Ru(s) -0.27 1.30 0.01; Ru(s) 2.47 -3.45 0.01; Ru(s) 3.85 -1.08 0.02; Ru(s) 1.13 3.63 0.03; Ru(s) -4.36 -1.06 0.05; Ru(s) -2.99 1.30 0.07"}}, "notes": ["Whatever has over nine atoms other than H is in a wider cell than the rest. Each energy is taken against its own cell's clean slab."], "run_times": ["a search for a fragment's poses with the learned potential PET-MAD (117 atoms): 906 s on 16 vCPUs (AMD EPYC).", "a search for a step's saddles with the learned potential PET-MAD, 2 runs (118 atoms): 2,245 to 5,293 s each on 16 vCPUs (AMD EPYC).", "rev-vdW-DF2 search for a saddle and its ends in our DFT code, with the learned potential PET-MAD choosing the steps (118 atoms): 1,127 s on 16 vCPUs (AMD EPYC).", "rev-vdW-DF2 relaxation of a slab in our DFT code (100 atoms): 82 s on 16 vCPUs (AMD EPYC).", "rev-vdW-DF2 single point on a slab in our DFT code, with a search for lower electronic states, 3 runs (100 to 118 atoms): 47 to 1,004 s each on 16 vCPUs (AMD EPYC).", "r²SCAN+rVV10 single point on a slab in our DFT code, with a search for lower electronic states, 2 runs (100 to 118 atoms): 266 to 310 s each on 16 vCPUs (AMD EPYC).", "optB88-vdW single point on a slab in our DFT code, with a search for lower electronic states, 2 runs (100 to 118 atoms): 78 to 119 s each on 16 vCPUs (AMD EPYC).", "RPBE single point on a slab in our DFT code, with a search for lower electronic states, 2 runs (100 to 118 atoms): 54 to 89 s each on 16 vCPUs (AMD EPYC).", "searches for saddles and their ends with a learned potential, and not DFT (118 atoms): 17 s on one shared H100.", "rev-vdW-DF2 force constants of an adsorbate by finite differences in our DFT code, 3 runs (118 atoms): 1,082 to 1,390 s each on 16 vCPUs (AMD EPYC)."]}